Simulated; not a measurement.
{"formula": "Sc2TeO6", "space_group": "P321", "property": "relaxed structure and formation energy", "method": {"name": "r²SCAN", "program": "dft", "known_error": "On oxides and halides in our tests, it missed measured formation enthalpies by 0.07 eV per atom and volumes by 1% on average. Its competing phases and elements may have used any of our builds. Put on one zero, their energies agreed within 0.13 meV per atom in nine of ten, but about one magnetic run in fifty ended in another state."}, "notes": ["A learned potential took the relaxation's first steps, and DFT finished it. No distortion of lower symmetry was looked for, except any that an order of spins or orbitals brings, so the crystal may be unstable against one.", "The values with spin–orbit coupling rest on a further run, with no atom moved. All the others leave it out.", "The hull is built from a list of measured and predicted phases of these elements, in the same method. Most of those were relaxed by a learned potential and then loosely by DFT, which in a few left the potential's cell as it was.", "In our tests the cohesive energies of 22 transition metals missed by 0.4 eV per atom on average, and a compound carries its elements' errors in proportion.", "A label such as Sc1 counts that element's sites, in the structure's order.", "The formation energy is relative to hcp Sc (ferromagnetic in r²SCAN, unlike the real metal; the moments lower that metal by about 40 meV per Sc atom), trigonal Te and O₂ molecules.", "Our list of phases has no other structure of this formula, so none was compared.", "The gap in r²SCAN is typically 20 to 30% too narrow, by our tests."], "values": {"formation_energy_eV_per_atom": -2.696, "energy_above_hull_meV_per_atom": 0, "cohesive_energy_eV_per_atom": 5.74, "band_gap_eV": 3.72, "gap_is_direct": false, "least_direct_gap_eV": 3.83, "density_g_per_cm3": 4.88, "volume_Å3_per_atom": 11.84, "magnetic_order": "none", "formation_energy_with_spin_orbit_eV_per_atom": -2.689, "band_gap_with_spin_orbit_eV": 3.73, "least_direct_gap_with_spin_orbit_eV": 3.84, "dimensions_of_bonding": 3, "is_polar": false, "nearest_neighbours_Å": {"Te–O": 1.91, "Sc–O": 2.06}, "neighbours": {"Sc1": "6 O (2 at 2.07, 2 at 2.17 and 2 at 2.20 Å) [ScO₆ octahedron, angles 70 to 103°]", "Sc2": "6 O (2 at 2.06, 2 at 2.10 and 2 at 2.19 Å) [ScO₆ octahedron, angles 75 to 105°]", "Te1 and Te2": "6 O at 1.91 to 1.93 Å [TeO₆ octahedron, angles 82 to 93°]", "O1, O2 and O3": "1 Te at 1.91 to 1.93 Å and 2 Sc at 2.06 to 2.20 Å"}, "shortest_distances_of_other_pairs_Å": {"Sc–Sc": 3.8}, "lowest_mixture_of_other_formulas": [{"formula": "Sc6TeO12", "space_group": "R-3", "share_of_atoms": 0.704, "formation_energy_eV_per_atom": -3.33, "structure_is_by_analogy": true}, {"formula": "TeO3", "space_group": "R-3c", "share_of_atoms": 0.296, "formation_energy_eV_per_atom": -0.932, "structure_is_from": "the Materials Project"}], "energy_above_that_mixture_meV_per_atom": -77}, "structure": {"cell": {"a": 8.762, "c": 4.81}, "sites": [["Sc", "3e", 0.3708, 0, 0], ["Sc", "3f", 0.7064, 0, 0.5], ["Te", "1a", 0, 0, 0], ["Te", "2d", "1/3", "2/3", 0.4972], ["O", "6g", 0.0904, 0.2098, 0.2192], ["O", "6g", 0.1244, 0.5806, 0.2735], ["O", "6g", 0.2226, 0.4562, 0.7206]], "relaxed_in": "r²SCAN", "before_relaxation": {"source": "a calculated one from the Materials Project", "space_group": "P321", "cell": {"a": 8.767, "c": 4.818}, "sites": [["Sc", "3e", 0.3712, 0, 0], ["Sc", "3f", 0.7069, 0, 0.5], ["Te", "1a", 0, 0, 0], ["Te", "2d", "1/3", "2/3", 0.497], ["O", "6g", 0.0897, 0.2091, 0.219], ["O", "6g", 0.1249, 0.5814, 0.2738], ["O", "6g", 0.2225, 0.4568, 0.72]]}}, "notes_on_the_results": {"notes": ["Through its 6 O, Sc1 shares an edge with 1 Te, and corners with 6 Sc (Sc–O–Sc 126 to 128°) and 4 Te. Through its 6 O, Sc2 shares edges with 2 Te, and corners with 6 Sc (Sc–O–Sc 126 to 128°) and 2 Te. Through its 6 O, each Te shares edges with 3 Sc, and corners with 6 Sc.", "The relaxed crystal is itself among the listed phases, one from the Materials Project, and the Materials Project or the COD lists a sample in its space group.", "No moments survive from a start with parallel spins.", "The band gap is indirect, from M to Γ. The least direct gap lies at Γ."]}, "run_times": {"relaxation_and_ground_state": ["r²SCAN single point, 2 runs (27 atoms, 36 k-points): 27 s and 57 s (spin-polarised) on 4 vCPUs (Intel Xeon).", "r²SCAN single point (27 atoms, 180 k-points): 18 s on 16 vCPUs (AMD EPYC).", "r²SCAN relaxation (27 atoms, 36 k-points, 5 steps): 11 s on 16 vCPUs (AMD EPYC).", "r²SCAN single point with band energies, 2 runs (27 atoms, 36 k-points): 15 s (bands at 54 k-points) and 16 s (bands at 32 k-points) on 16 vCPUs (AMD EPYC).", "r²SCAN single point with band energies (27 atoms, 36 k-points, bands at 6 k-points): 32 s on 4 vCPUs (Intel Xeon).", "r²SCAN+SOC single point with band energies (27 atoms, 36 k-points, bands at 9 k-points): 29 s on 16 vCPUs (AMD EPYC).", "Together these used 31 vCPU-minutes."]}}